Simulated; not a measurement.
{"formula": "Eu2FeVO6", "space_group": "P2_1/c", "property": "Bader charges", "method": {"name": "r²SCAN+U (U = 2.5 eV on Fe and 1 eV on V), with Bader's analysis of the density", "program": "our DFT code", "known_error": "In our tests on over 100 crystals, our DFT code's and VASP's mean charges of an element differed by 0.01 e in the median, and by about 0.3 e at most, in perchlorates, where our DFT code's match a calculation with all the electrons."}, "notes": ["A Bader charge is not an oxidation state: in a salt it's usually smaller, and in an alloy it also counts how the atoms share the space.", "Our own script averages the atoms' charges, and gives any maximum of the density on a bond between two like atoms of a non-metal or metalloid to those atoms.", "The remaining notes are on the crystal's structure and ground state.", "r²SCAN can make the volume of a compound of divalent Eu 5% too small. It also binds trivalent Eu too weakly, by about 0.6 eV for each Eu atom beyond its usual error, in our test against measurement.", "r²SCAN+U can choose the wrong magnetic order, or give one to a crystal that really has none."], "caution": "Some of these results are doubtful; see the notes after them.", "values": {"mean_charges_e": null}, "structure": {"cell": {"a": 5.459, "b": 5.535, "c": 9.41, "beta": 125.67}, "sites": [["Eu", "4e", 0.2579, 0.0387, 0.7497], ["Fe", "2a", 0, 0, 0], ["V", "2d", 0.5, 0, 0.5], ["O", "4e", 0.1882, 0.0162, 0.2596], ["O", "4e", 0.2515, 0.7066, 0.0383], ["O", "4e", 0.3316, 0.2133, 0.0379]], "relaxed_in": "r²SCAN+U (U = 2.5 eV on Fe and 1 eV on V)", "starting_structure": "a guess, made by putting other elements into another crystal's structure, and relaxing or resizing it with learned potentials"}, "ground_state": {"method": "r²SCAN+U", "program": "our DFT code", "energy_above_hull_meV_per_atom": 0, "magnetic_order": "ferrimagnetic"}, "notes_on_the_results": {"notes": ["A run for this analysis departs from the ground state's: a moment differs by 1.58 μB. So one of the two isn't converged, or they are in different states. For that reason its figures, which follow, don't count as the crystal's values.", "Bader charges, in e, as each element's mean: Eu +1.90, Fe +1.90, V +2.20 and O −1.31.", "The atoms' regions have mean volumes, in Å³, of: Eu 15.3, Fe 7.3, V 6.7 and O 11.8.", "The remaining notes are on the crystal's structure and ground state.", "One compound that might be among its lowest competing phases, EuFe₅O₇ (structure by analogy, space group Cmcm, with 26 atoms in its primitive cell), went uncalculated, so the energy above the hull may be too low.", "The lowest calculated mixture of competing phases rests on the fitted energy of Fe, with which that metal's compounds are usually off by 0.1 eV for each of its atoms, and seldom by over 0.3. Alloys and other metal-rich compounds of Fe are left out in r²SCAN+U, and one of them might lower the mixture.", "Its Eu has a moment of about 6 μB, which marks it as trivalent, or nearly so. The real trivalent ion has no moment in its ground state, since its orbital moment, which is left out here, cancels its spin. r²SCAN+U also puts its one empty majority-spin 4f level at or just above the Fermi level, which closes any real gap or makes it far too narrow.", "r²SCAN puts europium's filled 4f states too high, which often closes a gap, and then makes its magnetic order unreliable. In that functional the crystal's electrons nearly fill whole bands, so the real one may well be a semiconductor."]}, "run_times": {"this_property": ["Our DFT code, r²SCAN+U single point with Bader charges (20 atoms, 392 k-points, spin-polarised): 4.2 min on 16 vCPUs (Intel Xeon)."]}}